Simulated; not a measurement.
{"property": "XPS core-level shifts at a defect", "host": "rock-salt MgO", "formula": "MgO", "space_group": "Fm-3m", "defect": "Ga on a site of Mg", "symbol": "Ga_Mg(+1)", "charge": 1, "series": ["Core-level shifts of the host's atoms around a guest on a site of Mg in rock-salt MgO"], "method": "Every value is calculated by DFT, and not measured, in the plane-wave PAW program VASP 6.6.1. The cell has 160 sites, on a lattice from r²SCAN in our DFT code, with one mean-value k-point, a cutoff of 410 eV, a finer grid for the density than usual and the PAW files Ga_d_GW, Mg_GW and O. The start is the lowest state of this charge in an earlier search of many sites, shapes and spins, in r²SCAN and HSE06. Its relaxation is in the meta-GGA r²SCAN, as a closed shell. That state's bonds, charges and core levels are used to choose at most three atoms, within 5.5 Å of the defect. On that structure, r²SCAN, the screened hybrid HSE06 and the GGA PBEsol give each one's binding energy as the difference of two total energies (ΔSCF), without and with a whole core hole. Its electron leaves the cell, the valence electrons relax, and the atoms and the other core electrons are held. The hole has no spin, and there is no spin–orbit coupling. Such an energy holds a constant of the PAW file, so only its shift is given, from a reference in the same supercell. Our own code aligns each cell with the perfect one by its far atoms' core levels, and takes out the potential of a charged defect's images, as Kumagai and Oba's point charges (Phys. Rev. B 89, 195205) in the crystal's calculated static permittivity. Bader charges are from critic2, with the smooth valence density summed in the whole density's basins, so they can differ from all-electron ones. The warm-ups start from neutral atoms' density, which in a charged cell draws a harmless warning from VASP's mixer (BRMIX).", "definitions": "A positive shift is to a higher binding energy. It's that between two peaks of one sample, with one Fermi level, in the limit of few defects. A defect that moves the Fermi level also moves all the peaks together, which isn't counted. A charged defect's own potential is counted, with no screening by free carriers or by a nearby defect of the other sign. The initial-state part is from the Kohn–Sham core level in the ground state, and the screening part is the rest, which is negative where the electrons screen the hole better than at the reference. The final state is the one that an SCF with a closed shell reached, and there are no satellites, widths or intensities. Few atoms lie beside a dilute defect, so a shift doesn't show that its peak could be seen. A small v is a vacancy.", "lab_check": "This method missed its lab check, whose mark was a mean miss of 25%. On 36 shifts of a host's atom with one or two known bonds changed, r²SCAN's mean miss was 0.63 eV, or 56% of the measured shifts' mean size (59% in HSE06 and 52% in PBEsol). Of the 34 that were measured at 0.3 eV or more, it gave 33 the right sign and 1 almost no shift, but it gave the smaller shift of Si–H in silicon the wrong sign. All are lines of O, C, Si, Ge or As, so no metal's line was checked, and none was measured at a lone defect in a bulk crystal. They are of the same bond at a surface, at an interface or in a film, where its strain, screening and charge differ. Our shift was too large in 13 of the 14 where our defect was charged (mostly O–H), and too small in 15 of the 22 where it was neutral. On 6 shifts between two forms of a guest, mostly in heavily doped or implanted samples, r²SCAN's mean miss was 2.55 eV (89%), with every sign right. Most of that miss is from two shifts in SiO₂ between forms of opposite charge, which it made about 2.5 times too large.", "known_error": "In our tests in r²SCAN, a cell about twice as large moved 35 shifts at 16 charged defects by a mean 0.02 eV (1.5% of their mean size) and at most 0.08, and 12 shifts at 6 neutral ones by a mean 0.04 eV (6%) and at most 0.15, at a deep defect in silicon. A cutoff of 600 eV with harder PAW files for the light elements moved 20 shifts by a mean 0.01 eV (0.7%). Like atoms' core levels in the perfect cells differ by up to 0.04 eV, and mostly by under 0.01, so a shift of under 0.1 eV means little. Searching 61 defects again, with three times the random moves, found a lower state at 7 of their 183 stable charges (4%).", "notes": ["Ga's own line isn't given, as this defect is the reference for Ga's other forms in this crystal.", "In our test on one pair of gas molecules, the frozen core of this PAW file for Mg made the Mg 2p shift 13% larger than all-electron ΔSCF's in PySCF."], "lines": [{"line": "O 1s", "atom": "O3", "which": "the O whose bonds the defect changes most, or one of several such, which is on or near a site of its own, 2.0 Å from the nearest part of the defect", "neighbours_in_r²SCAN": "1 Ga at 2.03 Å and 5 Mg at 2.12 to 2.20 Å", "Bader_charge_in_r²SCAN_e": -1.59, "against": "the line of O in the perfect crystal", "shift_eV": {"r²SCAN": 0.75, "HSE06": 0.76, "PBEsol": 0.72}, "agreement_between_methods": "The three methods agree on the sign. They span 0.04 eV, or 5% of their mean size.", "parts_in_r²SCAN_eV": {"initial_state": 0.98, "screening": -0.23}, "alignment_and_images_included_in_r²SCAN_eV": 0.38, "reference_sites_in_r²SCAN": [{"neighbours": "6 Mg at 2.10 Å", "Bader_charge_e": -1.67}]}, {"line": "Mg 2p", "atom": "Mg18", "which": "of the Mg at and around the defect, the one with the largest initial-state shift, which is on or near a site of its own, 4.2 Å from the nearest part of the defect", "neighbours_in_r²SCAN": "6 O at 2.08 to 2.20 Å", "Bader_charge_in_r²SCAN_e": 1.68, "against": "the line of Mg in the perfect crystal", "shift_eV": {"r²SCAN": 0.44, "HSE06": 0.44, "PBEsol": 0.43}, "agreement_between_methods": "The three methods agree on the sign. They span 0.01 eV, or 2% of their mean size.", "parts_in_r²SCAN_eV": {"initial_state": 0.45, "screening": -0.01}, "alignment_and_images_included_in_r²SCAN_eV": 0.35, "reference_sites_in_r²SCAN": [{"neighbours": "6 O at 2.10 Å", "Bader_charge_e": 1.67}]}], "structure_in_r²SCAN": {"shape": "One Ga lies on a 6-fold site of Mg, with 6 O at 2.03 Å.", "largest_force_eV_per_Å": 0.01, "triplet_above_the_closed_shell_at_this_structure_and_k_point_eV": 5.91, "nearest_and_most_shifted_atoms": {"columns": "atom, x, y and z (Å from the defect's middle), Bader charge (e), and initial-state shift (eV; Mg 2p and O 1s) from its own site in the perfect crystal, or for one of the defect's own atoms from its reference", "rows": ["Ga1 0.000 0.000 0.000 +1.91 –", "O2 0.000 -2.031 0.001 -1.59 +0.98", "O3 0.000 0.000 -2.031 -1.59 +0.98", "O4 0.000 0.000 2.031 -1.59 +0.98", "O5 2.031 0.000 0.000 -1.59 +0.98", "O6 -2.031 0.000 0.000 -1.59 +0.98", "O7 0.000 2.031 0.001 -1.59 +0.98", "Mg8 -2.117 0.000 2.118 +1.67 +0.41", "Mg9 2.118 0.000 2.118 +1.67 +0.41", "Mg10 -2.118 0.000 -2.117 +1.67 +0.41", "Mg11 2.117 0.000 -2.118 +1.67 +0.41", "Mg12 2.118 -2.118 0.000 +1.67 +0.41", "Mg13 0.000 -2.118 -2.118 +1.67 +0.41", "Mg14 2.118 2.119 0.000 +1.67 +0.41", "Mg15 0.000 -2.119 2.118 +1.67 +0.41", "Mg16 0.000 2.119 -2.118 +1.67 +0.41", "Mg17 0.000 0.000 4.230 +1.68 +0.44", "Mg18 0.000 0.000 -4.230 +1.68 +0.45"]}, "primitive_cell_Å": ["2.1019 -2.1019 0.0000", "-2.1019 0.0000 -2.1019", "2.1019 2.1019 0.0000"], "supercell_matrix": [[1, 4, 5], [-1, -2, 3], [3, -2, -1]], "nearest_image_Å": 12.6}, "run_times": ["r²SCAN relaxation in VASP, with core levels and a triplet's single point (160 atoms): 457 s on 16 vCPUs (AMD EPYC).", "r²SCAN relaxation of the perfect cell in VASP, with core levels (160 atoms): 172 s on 16 vCPUs (AMD EPYC).", "r²SCAN single point in VASP, and its Bader charges in critic2, 2 runs (160 atoms): 252 to 300 s each on 16 vCPUs (AMD EPYC, Intel Xeon).", "r²SCAN single points without a core hole and with each, in VASP, from a semilocal warm-up, 3 runs (160 atoms): 284 to 623 s each on 16 vCPUs (AMD EPYC).", "HSE06 single point without a core hole, in VASP, from a semilocal warm-up, 2 runs (160 atoms): 738 to 808 s each on 16 vCPUs (AMD EPYC).", "HSE06 single point with a core hole, in VASP, from a semilocal warm-up, 4 runs (160 atoms): 467 to 887 s each on 16 vCPUs (AMD EPYC).", "PBEsol single points without a core hole and with each, in VASP, from a semilocal warm-up, 3 runs (160 atoms): 120 to 345 s each on 16 vCPUs (AMD EPYC, Intel Xeon).", "PBEsol single point without a core hole, in VASP, from a semilocal warm-up (160 atoms): 72 s on 16 vCPUs (AMD EPYC)."]}